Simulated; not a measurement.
{"formula": "LaNiP", "space_group": "I4_1md", "property": "electric field gradients and quadrupole couplings", "method": {"name": "r²SCAN", "program": "our DFT code", "known_error": "In our tests on 74 crystals, 83 quadrupole couplings of various elements lay typically 10% from the measured ones, and within 25% four times in five, though small ones can be far off."}, "notes": ["The gradients are for atoms at rest. Vzz is the tensor's principal value of largest size. A coupling is the size of eQVzz/h, for the isotope's tabulated quadrupole moment Q (Stone, IAEA, INDC(NDS)-0833, 2021).", "The gradient at Ni is less sure than the known error says. In our repeats of gradients over 0.3 × 10²¹ V/m² that passed our other checks, our DFT code's and VASP's sizes differed by over a quarter at 17 of 48 sites of Ni and 12 of 44 of Ir, against 4% of all others."], "caution": "Some of these results are doubtful; see the notes after them.", "structure": {"cell": {"a": 4.064, "c": 13.86}, "sites": [["La", "4a", 0, 0, 0], ["Ni", "4a", 0, 0, 0.412], ["P", "4a", 0, 0, 0.5818]], "relaxed_in": "r²SCAN", "starting_structure": "a calculated one from the Alexandria database"}, "values": {"sites": {"La": {"Vzz_1e21_V_per_m2": -5.82, "asymmetry": 0.21, "Vzz_axis": "at right angles to c", "isotope": "139La", "quadrupole_coupling_size_MHz": 29.0, "highest_NQR_line_MHz": 6.18}, "Ni": {"Vzz_1e21_V_per_m2": 9.81, "asymmetry": 0.03, "isotope": "61Ni", "quadrupole_coupling_size_MHz": 38.4, "highest_NQR_line_MHz": 19.2}, "P": {"Vzz_1e21_V_per_m2": -2.28, "asymmetry": 0.0}}}, "ground_state": {"method": "r²SCAN", "program": "our DFT code", "energy_above_hull_meV_per_atom": 11, "magnetic_order": "none"}, "notes_on_the_results": {"notes": ["At Ni and P, a coarser mesh of k-points may change the gradient by up to a quarter, or by 0.04 × 10²¹ V/m² where it is small.", "The remaining notes are on the crystal's structure and ground state.", "The crystal lies 11 meV per atom above another structure of this formula, in space group P6_3/mmc."]}, "run_times": {"this_property": ["Our DFT code, r²SCAN single point with electric field gradients (6 atoms, 3,456 k-points): 17 s on 16 vCPUs (AMD EPYC).", "Our DFT code, r²SCAN single point with electric field gradients (6 atoms, 1,728 k-points): 89 s on 4 vCPUs (Intel Xeon).", "Together these used 10 vCPU-minutes."]}}